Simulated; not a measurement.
{"material": "amorphous SiO₂/largely crystalline HfO₂ with an oxide layer of 50% Dy and 50% Mg", "family": "dipole layers between amorphous silica and largely crystalline hafnia", "design": {"dopant": "Mg", "codopant": "Dy", "share": 50}, "added_cations_1e14_per_cm2": {"Dy": 3.63, "Mg": 3.63}, "method": "Learned potentials made this structure. NEP89 quenched the two films, and PET-MAD relaxed them, and then, with every mass set to 25 u, melted the middle of the stack at 5000 K, held it at 3200 K for 4.5 ps, cooled it to 1400 K in 9 ps and then to 100 K, and relaxed it. r²SCAN in our DFT code at 500 eV (PAW, Γ point, dipole correction) then relaxed it for up to 12 steps, towards 0.12 eV/Å. Atoms tagged 0 stayed where the potentials put them, and those tagged 2 moved as one body. The undoped stacks' and crystalline oxides' values were calculated beforehand in our DFT code, with the same PAW files. A threshold shift is the vacuum step of a blank, which is the same stack with a layer of HfO₂, less this stack's. The learned potential is poor for open 4f shells, so it melted Y in place of Dy, and only the DFT relaxation tells the two apart. There Dy is trivalent, with its 4f electrons held in the core, so their levels are left out of the gap.", "check_against_measurements": "This method missed its check: for six elements, differences between mean shifts were 0.32 V off, where 0.25 was allowed and predicting no change gives 0.44. That supports a large change's direction, and not its size. The other quantities are unchecked. Measured with Dy alone, in other stacks: about −0.25 V from a 1 nm cap, of which an unknown share reached the interface (Van Elshocht et al., Journal of Vacuum Science and Technology B 27, 209, 2009).", "limits": "There is no silicon channel, gate metal or fixed charge, and the layer was put at the interface by hand. The potentials have no explicit long-range electrostatics. PET-MAD's energies favour large dipoles more than r²SCAN's do, so it probably exaggerates differences between layers. The slab's free faces can set its gap. The melt's height is fixed by an assumed volume for each oxide, which the added thickness mostly repeats.", "note": "This is one small glass. Its step scatters from glass to glass by 0.6 to 1.2 V, depending on the layer, so only the mean of many is a prediction. A state's shares are as our DFT code divides it among the atoms, and another division would give other shares.", "caution": "Some of these results are doubtful; see the notes after them.", "zero_of_the_shifts": "The blank only adds HfO₂ to HfO₂, which should shift nothing, yet its vacuum step lies 0.26 ± 0.05 V from that of the stack with no layer, for an unknown cause. So the zero of these shifts is unsure by about that much, and those from the blank were mostly more negative than the measured ones.", "threshold_shift_of_all_cells_V": {"mean": -0.388, "standard_error": 0.078, "cells": 128, "mean_from_the_stack_with_no_layer": -0.124}, "r2SCAN": {"vacuum_step_hafnia_less_silica_eV": -1.429, "slab_gap_eV": 4.046, "highest_filled_state_shares": {"O": 0.94, "Si": 0.0, "Hf": 0.03, "Mg": 0.0, "Dy": 0.03}, "lowest_empty_state_shares": {"O": 0.39, "Si": 0.0, "Hf": 0.61, "Mg": 0.0, "Dy": 0.0}, "threshold_shift_V": -0.216, "largest_force_left_eV_per_angstrom": 0.156, "dopants": {"Dy": {"effective_coordination_number": 5.0, "oxygen_bond_angstrom": 2.237, "share_of_its_oxygens_on_Si": 0.37, "share_of_its_oxygens_on_Hf": 0.68}, "Mg": {"effective_coordination_number": 3.89, "oxygen_bond_angstrom": 2.022, "share_of_its_oxygens_on_Si": 0.59, "share_of_its_oxygens_on_Hf": 0.47}}, "Si_O_Si_bridges": 43, "oxygens_on_one_Si": 10, "O_O_bonds": 0}, "structure_from_the_learned_potentials": {"cell_angstrom": [10.5, 10.5, 28.0], "elements": "O Si Si O O Si Si O O Si O O Si O O O O O Si O O O O O O O O O Si O O Si O O O Si Si O O O Si O O O Si O O Si O O Si Si Si O Si O O O O Si O O Si Si Si O Si Si O O O O O O Hf O Hf Hf O O O O Hf Hf O Hf O O O O O O Hf Hf O O Hf Hf O O Hf O O Hf Hf O O O O Hf Hf O O Hf O O Hf O O O O O Hf O O Hf O Hf O Hf O O O O Hf O O O Hf O O O O Hf O Mg O O O Mg O Dy Dy O Dy Mg Dy O O Mg O O", "tags": "011101000001011010001111010101010000000011110111101000111001010111011001112211222121221112221211221122122221111211211122121212111222221211221121111111111111111111", "positions_angstrom": [[0.079, 10.281, 7.484], [8.916, 1.976, 10.9], [6.783, 6.512, 12.3], [1.198, 3.596, 9.611], [1.404, 2.57, 7.281], [6.567, 2.905, 8.916], [5.028, 10.358, 6.849], [2.867, 2.865, 5.17], [10.083, 4.404, 7.504], [9.795, 4.608, 5.893], [2.537, 8.238, 8.253], [4.987, 9.202, 12.964], [1.362, 2.436, 5.659], [7.636, 7.057, 15.756], [2.842, 0.664, 9.159], [9.0, 10.304, 5.325], [7.178, 7.603, 11.108], [5.268, 10.115, 8.428], [1.043, 3.939, 8.08], [8.203, 4.44, 5.542], [8.529, 9.289, 9.248], [5.523, 5.699, 11.623], [9.856, 3.212, 11.283], [0.628, 8.9, 9.94], [4.459, 1.349, 6.545], [9.182, 9.184, 11.788], [0.972, 0.906, 5.269], [2.848, 6.931, 12.28], [0.024, 10.211, 5.847], [1.385, 4.766, 11.964], [4.045, 9.175, 6.316], [5.589, 10.345, 12.074], [6.815, 3.069, 7.325], [0.403, 8.743, 5.326], [2.076, 5.134, 7.686], [9.358, 0.05, 8.537], [3.682, 5.298, 7.908], [0.218, 3.483, 5.132], [10.279, 6.094, 5.443], [7.656, 1.917, 5.206], [5.012, 4.68, 10.471], [0.273, 7.195, 12.029], [6.305, 4.362, 9.547], [1.752, 2.131, 11.741], [0.621, 7.326, 6.066], [3.974, 5.434, 9.479], [6.861, 10.13, 11.107], [4.393, 0.675, 9.413], [5.978, 1.13, 13.056], [2.228, 7.192, 5.855], [7.493, 1.345, 13.715], [4.264, 2.882, 6.016], [7.805, 0.562, 6.07], [8.265, 0.832, 7.616], [0.21, 8.725, 11.543], [5.258, 2.021, 9.166], [7.753, 2.306, 9.859], [6.435, 10.212, 6.066], [4.238, 3.925, 7.274], [1.568, 6.315, 11.548], [4.31, 6.599, 7.154], [1.431, 6.477, 9.921], [3.308, 7.849, 6.864], [0.961, 3.413, 11.189], [1.178, 7.717, 8.917], [9.874, 0.922, 9.916], [7.058, 3.302, 5.754], [7.922, 8.98, 10.746], [4.294, 3.533, 11.281], [5.545, 3.432, 5.137], [0.199, 7.421, 7.65], [1.257, 9.705, 12.268], [9.856, 7.35, 19.283], [10.378, 6.0, 17.216], [4.33, 3.861, 21.342], [0.448, 3.864, 22.816], [5.526, 9.11, 18.588], [5.55, 7.198, 15.588], [5.746, 5.616, 20.859], [3.216, 5.61, 21.054], [2.89, 0.359, 22.865], [9.495, 8.966, 17.139], [6.994, 2.11, 22.442], [1.047, 5.934, 18.875], [8.467, 5.611, 21.054], [6.995, 9.109, 22.443], [8.01, 0.13, 14.725], [3.96, 1.882, 16.966], [1.517, 2.62, 16.935], [8.139, 7.359, 22.866], [5.699, 3.864, 22.814], [5.743, 2.114, 20.857], [1.678, 6.952, 16.047], [1.745, 9.108, 22.444], [1.541, 0.243, 18.112], [0.191, 3.983, 18.845], [1.745, 5.61, 22.445], [4.331, 7.361, 21.343], [0.082, 7.31, 14.851], [7.608, 5.29, 18.066], [1.744, 2.11, 22.442], [0.449, 0.363, 22.816], [6.666, 2.781, 17.308], [9.582, 3.861, 21.342], [9.581, 7.362, 21.343], [0.448, 7.365, 22.818], [0.494, 2.114, 20.859], [1.446, 4.906, 15.403], [9.734, 0.39, 19.275], [8.532, 7.05, 17.572], [5.75, 5.704, 18.736], [3.217, 9.11, 21.054], [3.982, 3.988, 14.205], [0.017, 4.068, 16.515], [8.14, 0.359, 22.865], [1.835, 9.1, 15.61], [7.812, 1.317, 16.594], [4.744, 3.908, 19.111], [2.889, 7.357, 22.867], [3.216, 2.112, 21.053], [6.992, 7.707, 18.626], [8.466, 9.111, 21.054], [2.156, 0.674, 16.078], [2.891, 3.86, 22.868], [3.491, 6.989, 15.001], [9.58, 0.361, 21.341], [4.436, 0.244, 19.258], [5.23, 1.95, 18.45], [8.959, 4.489, 15.454], [4.33, 0.361, 21.341], [5.698, 0.365, 22.815], [0.496, 5.615, 20.86], [8.467, 2.112, 21.052], [5.698, 7.364, 22.818], [0.312, 9.2, 18.666], [0.495, 9.114, 20.858], [0.361, 0.802, 15.363], [2.514, 5.472, 17.68], [6.995, 5.61, 22.444], [5.745, 9.114, 20.859], [4.544, 7.316, 19.214], [6.665, 0.305, 17.911], [8.141, 3.86, 22.867], [0.428, 1.916, 18.635], [5.857, 6.864, 13.64], [7.172, 4.325, 16.22], [4.439, 0.431, 11.079], [7.316, 2.462, 14.868], [5.37, 5.465, 16.642], [9.084, 6.095, 14.363], [8.089, 5.809, 12.791], [3.75, 2.306, 12.92], [10.002, 9.435, 15.01], [9.426, 2.227, 17.295], [2.964, 8.962, 13.636], [4.096, 5.737, 13.26], [3.383, 3.995, 16.292], [3.122, 0.651, 14.319], [1.615, 7.791, 18.03], [1.545, 0.536, 10.543], [8.442, 1.472, 12.383], [5.088, 8.74, 16.69]]}, "structure_after_r2SCAN": {"cell_angstrom": [10.5, 10.5, 28.0], "elements": "O Si Si O O Si Si O O Si O O Si O O O O O Si O O O O O O O O O Si O O Si O O O Si Si O O O Si O O O Si O O Si O O Si Si Si O Si O O O O Si O O Si Si Si O Si Si O O O O O O Hf O Hf Hf O O O O Hf Hf O Hf O O O O O O Hf Hf O O Hf Hf O O Hf O O Hf Hf O O O O Hf Hf O O Hf O O Hf O O O O O Hf O O Hf O Hf O Hf O O O O Hf O O O Hf O O O O Hf O Mg O O O Mg O Dy Dy O Dy Mg Dy O O Mg O O", "tags": "011101000001011010001111010101010000000011110111101000111001010111011001112211222121221112221211221122122221111211211122121212111222221211221121111111111111111111", "positions_angstrom": [[0.079, 10.281, 7.484], [9.076, 2.147, 10.788], [6.852, 6.57, 12.074], [1.318, 3.574, 9.589], [1.404, 2.57, 7.281], [6.629, 2.938, 8.91], [5.028, 10.358, 6.849], [2.867, 2.865, 5.17], [10.083, 4.404, 7.504], [9.795, 4.608, 5.893], [2.537, 8.238, 8.253], [5.385, 9.503, 13.311], [1.362, 2.436, 5.659], [7.783, 7.879, 15.314], [2.936, 0.727, 9.256], [9.0, 10.304, 5.325], [7.05, 7.706, 10.879], [5.268, 10.115, 8.428], [1.043, 3.939, 8.08], [8.203, 4.44, 5.542], [8.552, 9.314, 9.236], [5.582, 5.676, 11.538], [9.998, 3.381, 11.227], [0.642, 8.906, 9.943], [4.459, 1.349, 6.545], [9.164, 9.09, 11.787], [0.972, 0.906, 5.269], [2.951, 7.213, 12.018], [0.024, 10.211, 5.847], [1.624, 4.865, 11.918], [4.045, 9.175, 6.316], [5.778, 10.543, 12.169], [6.815, 3.069, 7.325], [0.403, 8.743, 5.326], [2.076, 5.134, 7.686], [9.358, 0.05, 8.537], [3.682, 5.298, 7.908], [0.218, 3.483, 5.132], [10.279, 6.094, 5.443], [7.656, 1.917, 5.206], [5.036, 4.729, 10.358], [0.354, 7.208, 12.012], [6.298, 4.429, 9.403], [1.855, 2.234, 11.778], [0.621, 7.326, 6.066], [3.963, 5.536, 9.464], [6.998, 10.263, 11.158], [4.484, 0.64, 9.495], [6.117, 1.499, 12.873], [2.228, 7.192, 5.855], [7.625, 1.779, 13.527], [4.264, 2.882, 6.016], [7.805, 0.562, 6.07], [8.265, 0.832, 7.616], [0.222, 8.752, 11.535], [5.477, 1.907, 9.299], [7.937, 2.532, 9.764], [6.435, 10.212, 6.066], [4.238, 3.925, 7.274], [1.695, 6.416, 11.458], [4.31, 6.599, 7.154], [1.388, 6.464, 9.861], [3.308, 7.849, 6.864], [1.113, 3.514, 11.18], [1.171, 7.734, 8.901], [9.933, 0.98, 9.867], [7.058, 3.302, 5.754], [7.919, 9.031, 10.711], [4.344, 3.476, 10.992], [5.545, 3.432, 5.137], [0.199, 7.421, 7.65], [1.134, 9.877, 12.246], [9.981, 8.067, 18.881], [10.538, 6.69, 16.82], [4.499, 4.586, 20.946], [0.617, 4.589, 22.421], [5.68, 9.827, 18.207], [5.753, 8.061, 15.122], [5.914, 6.341, 20.463], [3.384, 6.336, 20.658], [3.059, 1.085, 22.469], [9.697, 9.688, 16.725], [7.162, 2.835, 22.047], [1.154, 6.647, 18.511], [8.636, 6.336, 20.659], [7.163, 9.835, 22.047], [8.149, 0.67, 14.624], [4.172, 2.537, 16.612], [1.745, 3.309, 16.638], [8.308, 8.084, 22.47], [5.868, 4.589, 22.418], [5.912, 2.839, 20.461], [1.828, 7.613, 15.743], [1.914, 9.834, 22.048], [1.724, 0.916, 17.774], [0.318, 4.688, 18.474], [1.913, 6.335, 22.049], [4.5, 8.086, 20.948], [0.252, 7.987, 14.512], [7.796, 6.02, 17.599], [1.913, 2.835, 22.047], [0.617, 1.089, 22.42], [6.854, 3.502, 16.918], [9.75, 4.586, 20.947], [9.749, 8.088, 20.947], [0.617, 8.091, 22.423], [0.662, 2.84, 20.463], [1.654, 5.57, 15.057], [9.897, 1.115, 18.878], [8.7, 7.78, 17.086], [5.948, 6.471, 18.291], [3.386, 9.835, 20.659], [4.111, 4.459, 14.026], [0.2, 4.748, 16.138], [8.309, 1.085, 22.469], [1.99, 9.718, 15.318], [8.004, 2.003, 16.328], [4.913, 4.635, 18.666], [3.058, 8.083, 22.471], [3.385, 2.838, 20.658], [7.16, 8.418, 18.176], [8.635, 9.837, 20.658], [2.408, 1.286, 15.812], [3.059, 4.585, 22.472], [3.636, 7.641, 14.666], [9.749, 1.087, 20.945], [4.592, 0.968, 18.876], [5.443, 2.66, 18.102], [9.16, 5.19, 15.069], [4.498, 1.087, 20.946], [5.867, 1.09, 22.419], [0.664, 6.34, 20.464], [8.635, 2.837, 20.657], [5.866, 8.089, 22.422], [0.445, 9.902, 18.286], [0.664, 9.839, 20.463], [0.703, 1.503, 14.938], [2.64, 6.19, 17.351], [7.164, 6.335, 22.048], [5.914, 9.839, 20.464], [4.716, 8.049, 18.833], [6.869, 1.028, 17.646], [8.309, 4.585, 22.471], [0.624, 2.629, 18.269], [6.021, 7.017, 13.399], [7.34, 5.044, 15.776], [4.508, 0.242, 11.165], [7.508, 3.044, 14.5], [5.517, 6.295, 16.258], [9.465, 6.636, 13.773], [8.251, 5.988, 12.446], [3.892, 2.721, 12.872], [10.254, 10.136, 14.599], [9.656, 2.914, 16.892], [3.11, 9.459, 13.409], [4.188, 6.204, 13.174], [3.588, 4.675, 16.108], [3.447, 1.006, 14.101], [1.753, 8.489, 17.695], [1.568, 0.678, 10.552], [8.617, 1.608, 12.245], [5.184, 9.517, 16.337]]}, "notes_on_the_results": {"known_limit": "Where our DFT code holds a lanthanide's 4f shell in the core, it uses pslibrary's PAW files with an added f projector. That projector was set by agreement with VASP, so a repeat in VASP isn't wholly independent. "}, "run_times": ["melt and quench of 2 cells with the learned potential PET-MAD, 64 runs (162 atoms): 2,444 to 7,464 s each on 4 vCPUs (AMD EPYC, Intel Xeon).", "r²SCAN relaxation in our DFT code, 128 runs (162 atoms): 111 to 1,557 s each on 16 vCPUs (AMD EPYC, Intel Xeon).", "HSE06 single point in our DFT code, 4 runs (162 atoms): 434 to 1,188 s each on 16 vCPUs (AMD EPYC, Intel Xeon)."]}